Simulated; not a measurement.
{"formula": "LuBi2O4Cl", "space_group": "P4/mmm", "property": "electric field gradients and quadrupole couplings", "method": {"name": "r²SCAN", "program": "dft", "known_error": "In our tests on 74 crystals, 83 quadrupole couplings of various elements lay typically 10% from the measured ones, and within 25% four times in five, though small ones can be far off."}, "notes": ["The gradients are for atoms at rest. Vzz is the tensor's principal value of largest size. A coupling is the size of eQVzz/h, for the isotope's tabulated quadrupole moment Q (Stone, IAEA, INDC(NDS)-0833, 2021, and for Bi arXiv:2503.19488). The gradients are calculated with harder PAW data than usual, which can change the gradients at elements other than Bi by about a tenth.", "Spin–orbit coupling is left out, which can move the gradients at and beside Lu and Bi. In our tests it moved some heavy elements' by next to nothing, and Bi's in Bi₂Se₃ by over half.", "The remaining notes are on the crystal's structure and ground state.", "The gap in r²SCAN is typically 20 to 30% too narrow, by our tests.", "With spin–orbit coupling a gap in r²SCAN is usually too narrow, so it needn't be nearer the real one than the gap without."], "caution": "Some of these results are doubtful; see the notes after them.", "structure": {"cell": {"a": 3.83, "c": 8.951}, "sites": [["Lu", "1a", 0, 0, 0], ["Bi", "2h", 0.5, 0.5, 0.2757], ["O", "4i", 0, 0.5, 0.1503], ["Cl", "1b", 0, 0, 0.5]], "relaxed_in": "r²SCAN", "starting_structure": "a measured one from the Crystallography Open Database"}, "values": {"sites": {"Lu": {"Vzz_1e21_V_per_m2": -3.36, "asymmetry": 0.0, "isotope": "175Lu", "quadrupole_coupling_size_MHz": 284, "highest_NQR_line_MHz": 60.8}, "Bi": {"Vzz_1e21_V_per_m2": -27.3, "asymmetry": 0.0, "Vzz_axis": "along c", "isotope": "209Bi", "quadrupole_coupling_size_MHz": 279, "highest_NQR_line_MHz": 46.5}, "O": {"Vzz_1e21_V_per_m2": 5.87, "asymmetry": 0.98, "isotope": "17O", "quadrupole_coupling_size_MHz": 3.64, "highest_NQR_line_MHz": 0.965}, "Cl": {"Vzz_1e21_V_per_m2": 1.02, "asymmetry": 0.0, "isotope": "35Cl", "quadrupole_coupling_size_MHz": 2.01, "highest_NQR_line_MHz": 1.01}}}, "ground_state": {"method": "r²SCAN", "program": "dft", "energy_above_hull_meV_per_atom": 0, "magnetic_order": "none"}, "notes_on_the_results": {"notes": ["By Löwdin's projections, Bi's p orbital along the axis of Vzz holds 0.67 electrons, and the two across it 0.53 each on average. These counts move charge from anions to cations, so they compare only between sites with like neighbours, and to about 0.03 electron. In our tests an imbalance of under 0.2 electron followed the gradient poorly.", "Where the asymmetry is near 1, Vzz's sign and axis say little."]}, "run_times": {"this_property": ["r²SCAN single point with electric field gradients (8 atoms, 294 k-points, 800 eV cutoff): 17 s on 4 vCPUs (AMD EPYC).", "r²SCAN single point (8 atoms, 294 k-points): 9 s on 4 vCPUs (AMD EPYC).", "Together these used 1.7 vCPU-minutes."]}}